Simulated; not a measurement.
{"film": "amorphous In–Ga–Zn oxide (In:Ga:Zn = 3:1:2)", "defect": "two H in an oxygen vacancy", "method": "Plane-wave PAW DFT in VASP 6.6.1, with the potentials In_d, Ga_d_GW, Zn, O and H, at 450 eV, in a periodic amorphous cell of about 72 metal atoms, made self-consistent at the one k-point (¼, ¼, ¼). Each run begins with a rough one in PBEsol, which in a charged cell gives a BRMIX warning, as it starts from neutral atoms. Every run is a single point at a structure that r²SCAN relaxed in our DFT code, in a cell that a learned potential had quenched. A defect's structure is a minimum from a search about one site. It needn't be the lowest there, nor its charge the stable one. The cell has one defect for about 100 O, and a uniform background cancels any charge. Its O are matched to the perfect film's by the least movement, which also names any vacant site, and a distance from the defect is from the nearest of that site and its H. r²SCAN and LAK are meta-GGAs, and HSE06 is a screened hybrid. A shift is a core electron's binding energy, as XPS sees it, less its element's mean in the perfect cell. An initial-state shift has no hole, and is that of the depth of r²SCAN's 1s level, for the metals too. A shift with the hole comes from the cost in total energy of taking an electron from one atom's O 1s, In 3d, Ga 2p or Zn 2p shell and out of the cell, while the valence electrons relax, without spin, and the atoms and the other core electrons are held. That cost less the 1s level's depth is set against its mean over eight O, or two atoms of that metal, drawn at random from the perfect cell, and the difference is added to the initial-state shift. A defect's cell is aligned with the perfect one on the levels of the half of the atoms that lie furthest from the defect. The atoms described are any hydroxyl's O, the nearest metal to any H on metal and, where electrons are trapped, the nearby metal or pair of metals whose spheres gain most s electrons in r²SCAN. Beside an H, those must also match the metals that hold the electrons in our DFT code. If that leaves no O or no metal, the most changed one is added, which is that within 4 Å whose 1s level the defect moves most, up or down. In, Ga and Zn count as bonded to O within 2.65, 2.35 and 2.5 Å, and to H within 2.45, 2.2 and 2.25, and H to O within 1.3.", "film's_making": "The film is modelled by 7 cubic, periodic and stoichiometric cells of 168 atoms, with no surface and no hydrogen of their own. A learned potential cooled each from a melt, at 10 K/ps from 1,900 to 700 K, at no pressure. 1 more of this film's cells was dropped for beginning to crystallise. r²SCAN relaxed the cells to zero pressure, though a cube keeps a shear stress of about 1 GPa, and aged them: it put a vacancy (neutral, and +2) or a proton at each O, or a hydride beside each metal atom, relaxed, undid that and relaxed again, and kept any form that was over 0.04 eV lower with no O–O or metal–metal bond. A wider search can still find lower ones. A sputtered or ALD film isn't made so, and its structure may differ.", "known_errors": "An initial-state shift can have the wrong sign beside a defect: in our first 450 or so defects, r²SCAN's hole added 0.4 to 1.0 eV at a hydroxyl, and took 0.3 to 1.0 eV from a metal with trapped electrons, 0.2 ± 0.1 from a hydride's metal and 0.1 ± 0.2 from an O beside a vacancy. Beside a charged defect that was alone, with no free carriers, the shifts would be roughly 0.2 eV higher for each positive charge and lower for each negative one, which can be 100% of them, and that isn't added. The few drawn atoms leave the zero of the shifts with a hole unsure by about 0.04 eV, or 8% of a shift of 0.5 eV. In five defects' cells, a cutoff of 600 eV or four k-points moved r²SCAN's shifts by at most 0.01 eV, or 2% of their mean size. Between gases, such shifts were within about 5% of those of PySCF with all electrons, though each metal had only two or three gases. No larger cell was tried, and no second code has repeated a film.", "lab_check": "Against hydroxyls' measured O 1s shifts in eight crystalline hydroxides and oxyhydroxides, r²SCAN's were 14% (0.16 eV) off on average, mostly too small, which passes our bar of 25%. LAK's and HSE06's were 12% off. In amorphous InGaZnO₄, ZnGa₂O₄ and ZnAl₂O₄, seven separations of O 1s from a metal's line, less the same in that metal's own oxide, were 92% (0.23 eV) off in r²SCAN, which misses that bar, though the sources themselves scatter by 0.1 to 0.3 eV. The shifts of metal–metal bonds in GaSe and InSe had the right sign and were 33% too small, but are too few for a test. No shift at a vacancy or a hydride was checked.", "series": "XPS shifts: pairs of H in oxygen vacancies in amorphous In–Ga–Zn oxide (In:Ga:Zn = 3:1:2)", "cell": {"name": "cell 4, site 73", "atoms_with_no_defect": "In36 Ga12 Zn24 O96", "side_Å": 12.93, "film's_density_g/cm³": 6.19}, "charge": "0", "hydrogen_is": "two H on metals", "metals_about_the_vacant_site_in_the_perfect_film": "In2GaZn", "atoms_within_4_Å_of_the_defect_or_described_below,_by_their_numbers_in_this_cell,_xyz_in_Å": "the vacant site: -0.22 -0.25 0.23; H 167: 0.00 0.00 0.00; H 168: -0.19 -2.03 -1.92; Zn 67: -0.74 -1.56 -3.37; Zn 49: -1.46 -2.57 -0.70; In 24: 1.83 0.12 0.27; In 3: -1.46 0.53 -1.31; Ga 45: -1.29 0.76 1.98; O 161: 0.09 -3.34 0.05; O 155: -2.51 0.82 0.62; O 96: -0.67 -0.82 2.71; O 156: -2.70 -1.20 -1.32; O 87: -0.63 0.32 -3.20; O 153: 0.12 2.33 -1.45; Ga 37: 1.25 -4.25 -1.01; O 115: -2.23 -3.93 -2.26; O 131: -0.13 2.14 1.84; O 82: -0.01 -2.90 -4.61; O 143: 2.25 -3.50 -2.34; Ga 47: 0.36 2.99 0.26; O 76: 2.48 0.05 -1.79; O 141: 2.55 -1.80 0.29; Ga 46: 1.56 -3.58 -4.06; O 137: 2.17 0.10 2.39; O 103: 2.19 2.32 0.80; Zn 65: -1.84 -3.76 -4.26; O 118: -2.34 -1.88 -4.65; O 110: 0.13 -5.58 -1.85; O 148: -2.83 -2.64 1.05; In 6: 1.23 1.21 -3.26; In 18: 3.61 -1.91 -1.48; Zn 57: -3.95 -1.18 0.19; Ga 41: -1.73 -5.53 -1.49; O 152: -2.72 2.16 -1.81; Zn 69: -3.96 -3.09 -1.94; In 33: 1.21 -1.26 3.74; In 31: -2.21 -2.21 3.05", "about_this_form": ["A wider search in r²SCAN has since found a lower form at this site and charge.", "The perfect film here is a lower form of the cell, to which the search for this defect led, though the drawn atoms are the first form's.", "The film doesn't go back once this defect is undone, so its changes include a lasting rearrangement."], "atoms": [{"line": "O 1s of atom 148", "is": "the most changed O within 4 Å", "neighbours_(and_how_many_O_each_metal_has)": "Zn at 2.03 Å (4 O), In at 2.12 Å (6 O), In at 2.14 Å (5 O), Zn at 2.23 Å (4 O)", "from_the_defect_Å": 3.64, "in_the_perfect_film": "Zn at 2.03 Å (4 O), Zn at 2.04 Å (5 O), In at 2.14 Å (5 O), In at 2.19 Å (5 O)", "moved_from_there_Å": 0.22, "initial-state_shift_in_r²SCAN_eV": -0.13, "of_which_the_change_from_the_perfect_film_eV": -0.51, "shift_with_the_hole_eV": {"r²SCAN": -0.28, "LAK": -0.29, "HSE06": -0.31}}, {"line": "In 3d of atom 24", "is": "the nearest metal to an H on metal", "neighbours": "O at 2.05, 2.15, 2.16 and 2.30 Å; H at 1.85 Å; nearest metal In at 3.22 Å", "from_the_defect_Å": 1.85, "in_the_perfect_film": "O at 2.06, 2.11, 2.13, 2.14 and 2.33 Å; nearest metal In at 3.17 Å", "moved_from_there_Å": 0.11, "initial-state_shift_in_r²SCAN_eV": 0.3, "of_which_the_change_from_the_perfect_film_eV": 0.24, "shift_with_the_hole_eV": {"r²SCAN": 0.1, "LAK": 0.1, "HSE06": 0.11}}, {"line": "Zn 2p of atom 67", "is": "the nearest metal to an H on metal", "neighbours": "O at 1.89, 1.97 and 2.07 Å; H at 1.62 Å; nearest metal Zn at 2.62 Å", "from_the_defect_Å": 1.62, "in_the_perfect_film": "O at 1.90, 1.91, 2.02 and 2.04 Å; nearest metal Zn at 2.67 Å", "moved_from_there_Å": 0.48, "initial-state_shift_in_r²SCAN_eV": 0.07, "of_which_the_change_from_the_perfect_film_eV": 0.56, "shift_with_the_hole_eV": {"r²SCAN": -0.3, "LAK": -0.35, "HSE06": -0.35}}], "other_atoms_within_4_Å": {"columns": "the atom (and its neighbours), its distance from the defect in Å, its initial-state shift in r²SCAN, and the change in that from the perfect film, in eV", "rows": ["Zn 49 (4 O and 1 H, was 4 O) 1.84 0.07 0.01", "In 3 (5 O and 1 H, was 6 O) 2.04 0.00 0.25", "Ga 45 (4 O, was 5 O) 2.28 0.17 0.05", "O 161 (InGaZn) 2.38 -0.27 -0.23", "O 155 (In2Ga, was In2GaZn) 2.55 0.23 -0.11", "O 96 (In2Ga) 2.58 0.33 0.10", "O 156 (InZn3, was InZn4) 2.72 -0.47 -0.40", "O 87 (In2Zn) 2.72 -0.45 0.22", "O 153 (In3Ga) 2.75 0.16 -0.08", "Ga 37 (4 O) 2.79 0.16 0.04", "O 115 (GaZn3, was GaZn2) 2.82 0.23 0.51", "O 131 (InGa2) 2.82 0.23 0.18", "O 82 (GaZn2) 2.82 -0.30 0.38", "O 143 (InGa2) 2.87 0.40 0.12", "Ga 47 (5 O, was 4 O) 3.03 0.35 -0.01", "O 76 (In3Zn) 3.06 -0.11 0.01", "O 141 (In3) 3.13 -0.87 0.01", "Ga 46 (4 O) 3.17 -0.12 0.17", "O 137 (In4) 3.24 0.12 0.02", "O 103 (In3Ga) 3.29 0.34 -0.12", "Zn 65 (4 O, was 5 O) 3.34 0.09 0.61", "O 118 (GaZn3) 3.47 0.10 0.23", "O 110 (Ga2Zn2) 3.57 0.61 0.17", "In 6 (6 O) 3.69 -0.04 0.18", "In 18 (6 O) 3.82 -0.42 0.02", "Zn 57 (4 O, was 5 O) 3.85 -0.18 -0.30", "Ga 41 (4 O) 3.85 0.27 0.10", "O 152 (In3Zn) 3.92 0.01 -0.12", "Zn 69 (5 O) 3.92 -0.07 0.22", "In 33 (6 O) 3.92 0.10 0.10", "In 31 (5 O) 3.97 -0.15 -0.05"]}, "initial-state_shifts_in_r²SCAN_of_the_cell's_95_O": {"mean_change_from_the_perfect_film_of_the_18_within_4_Å_eV": 0.02, "greatest_eV": {"here": 0.74, "at_the_same_sites_in_the_perfect_film": 0.62}, "number_over_+0.8_eV": {"here": 0, "at_the_same_sites_in_the_perfect_film": 0}}, "mean_seconds_for_one_hole_on_16_vCPUs,_with_the_last_two_starting_from_r²SCAN's_orbitals": {"the start in PBEsol": 321, "r²SCAN": 500, "LAK": 681, "HSE06": 3518}, "run_times": ["r²SCAN ground state, with core levels and field gradients, in VASP, 2 runs (168 to 169 atoms): 584 to 608 s each on 16 vCPUs (AMD EPYC, Intel Xeon).", "single points with a core hole in r²SCAN, then LAK, then HSE06, in VASP, 3 runs (169 atoms): 4,597 to 5,551 s each on 16 vCPUs (AMD EPYC).", "LAK ground state, with core levels and field gradients, in VASP (169 atoms): 784 s on 16 vCPUs (Intel Xeon).", "HSE06 ground state, with core levels and field gradients, in VASP (169 atoms): 3,368 s on 16 vCPUs (AMD EPYC)."]}